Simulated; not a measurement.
{"formula": "BaSc2Bi2", "space_group": "I4/mmm", "property": "orbital make-up of the electronic states", "method": {"name": "r²SCAN+rVV10, with Löwdin's projections of the states", "program": "our DFT code", "known_error": "In our tests on 61 crystals, our DFT code and VASP agreed within 0.05 eV on a centre and 1 point on a share nine times in ten, but another choice of orbitals often changes a share by 10 to 60% of itself, and typically moves a centre by 0.1 eV, or by 0.3 for an early metal's d and 0.7 for a metal's p."}, "notes": ["Our DFT code projects the states on free atoms' orbitals, made orthogonal by Löwdin's method, and our own script averages over energy, so counts and shares are approximate.", "A shell's centre is the mean energy of the middle 80% of its filled states, over all its element's atoms, and its marks are the means around their 10% and 90% points. Its count includes its share of the bonds, so a formally empty shell has one too.", "Energies are from the Fermi level, and states are counted down to −17 eV. A shell may have gaps between its marks, so its centre is a mean and needn't be a level. Weight in a distant band can pull a mark far out, and the centre too.", "Densities of states are of both spins, and are converged to about 5%, except beside narrow peaks and in dips. Those at the Fermi level are averaged over about 0.1 eV, so beside a steep edge they take in its tail.", "The rest of the states lies in shells that aren't named, such as most elements' outer s, or in no orbital, as between the atoms. Most metals' empty p shells aren't projected on, so their neighbours' counts and shares take in part of that weight.", "The empty d shell of Ba is projected on for the shares, and not for the counts.", "The d shells of Ba and Sc are wide enough to take in part of the neighbours' states, so their weight in the filled states and at the Fermi level can be too high.", "These states are calculated without spin–orbit coupling, which would split Ba 5p and Bi 6p.", "The remaining notes are on the crystal's structure and ground state.", "r²SCAN+rVV10 can give a metal moments that are too large, or that the real one lacks, and can choose the wrong order."], "structure": {"cell": {"a": 4.679, "c": 14.843}, "sites": [["Ba", "2a", 0, 0, 0], ["Sc", "4d", 0, 0.5, 0.25], ["Bi", "4e", 0, 0, 0.3753]], "relaxed_in": "r²SCAN+rVV10", "starting_structure": "a calculated one from the Alexandria database"}, "values": {"filled_shells": {"Ba 5p": {"electrons_per_atom": 6.0, "centre_eV": -14.5, "lower_mark_eV": -14.6, "upper_mark_eV": -14.4}, "Sc 3d": {"electrons_per_atom": 1.9, "centre_eV": -1.52, "lower_mark_eV": -4.7, "upper_mark_eV": -0.2}, "Bi 6s": {"electrons_per_atom": 1.7, "centre_eV": -11.07, "lower_mark_eV": -11.4, "upper_mark_eV": -9.7}, "Bi 6p": {"electrons_per_atom": 4.3, "centre_eV": -2.59, "lower_mark_eV": -3.9, "upper_mark_eV": -1.5}}, "states_at_the_fermi_level_per_eV_per_atom": 0.5, "mean_states_per_eV_per_atom_in_ranges_from_the_fermi_level": {"−1.5 to 0 eV": 0.41, "−0.3 to 0 eV": 0.45, "0 to 0.3 eV": 0.56, "0 to 1.5 eV": 0.85}, "shares_at_the_fermi_level_percent": {"Sc 3d": 70, "Ba 5d": 14, "Bi 6p": 7, "Bi 6s": 1, "the rest": 8}, "states_at_the_fermi_level_per_eV_per_atom_of_its_element": {"Ba 5d": 0.35, "Sc 3d": 0.87, "Bi 6s": 0.009, "Bi 6p": 0.093}}, "ground_state": {"method": "r²SCAN+rVV10", "program": "our DFT code", "energy_above_hull_meV_per_atom": 50, "magnetic_order": "ferromagnetic"}, "notes_on_the_results": {"notes": ["Within 1.5 eV of the Fermi level the density of states, per eV and atom and averaged over about 0.1 eV, is highest (1.23) at +0.80 eV. Within 1.5 eV of the Fermi level it is lowest (0.19) at −1.00 eV."]}, "run_times": {"this_property": ["Our DFT code, r²SCAN+rVV10 single point with density of states, 2 runs (5 atoms, 8×8×8 k-mesh, 15×15×15 k-mesh for the density of states, spin-polarised): 31 s each on 16 vCPUs (AMD EPYC).", "Of these, the runs added for the analysis of the shells (methods run: r²SCAN+rVV10) used 8.3 vCPU-minutes.", "Of these, the runs added for the analysis of the Fermi level (methods run: r²SCAN+rVV10) used 8.3 vCPU-minutes.", "A calculation may also rest on runs that weren't added for it."]}}